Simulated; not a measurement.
{"formula": "Ag2SnGeS4", "space_group": "Pmn2_1", "property": "electric field gradients and quadrupole couplings", "method": {"name": "r²SCAN", "program": "dft", "known_error": "In our tests on 74 crystals, 83 quadrupole couplings of various elements lay typically 10% from the measured ones, and within 25% four times in five, though small ones can be far off."}, "notes": ["The gradients are for atoms at rest. Vzz is the tensor's principal value of largest size. A coupling is the size of eQVzz/h, for the isotope's tabulated quadrupole moment Q (Stone, IAEA, INDC(NDS)-0833, 2021). A site's number counts its element's sites in the structure's order.", "Spin–orbit coupling is left out, which can move the gradients at and beside Sn. In our tests it moved some heavy elements' by next to nothing, and Bi's in Bi₂Se₃ by over half.", "The remaining notes are on the crystal's structure and ground state.", "r²SCAN puts Cu's and Ag's filled d levels too high, so such a compound's gap is typically 0.6 to 1.1 eV too narrow, and can close."], "caution": "Some of these results are doubtful; see the notes after them.", "values": {"sites": {"Ag": {"Vzz_1e21_V_per_m2": 4.06, "asymmetry": 0.98}, "Sn": {"Vzz_1e21_V_per_m2": -10.9, "asymmetry": 0.0}, "Ge": {"Vzz_1e21_V_per_m2": 3.36, "asymmetry": 0.95, "isotope": "73Ge", "quadrupole_coupling_size_MHz": 15.9, "highest_NQR_line_MHz": 2.45}, "S1": {"Vzz_1e21_V_per_m2": 9.46, "asymmetry": 0.63, "Vzz_axis": "towards a neighbouring Ge", "isotope": "33S", "quadrupole_coupling_size_MHz": 15.9, "highest_NQR_line_MHz": 8.44}, "S2": {"Vzz_1e21_V_per_m2": 10.4, "asymmetry": 0.28, "Vzz_axis": "at 12° to its shortest bond (to Ge)", "isotope": "33S", "quadrupole_coupling_size_MHz": 17.4, "highest_NQR_line_MHz": 8.83}, "S3": {"Vzz_1e21_V_per_m2": 14.3, "asymmetry": 0.08, "Vzz_axis": "towards a neighbouring Ge", "isotope": "33S", "quadrupole_coupling_size_MHz": 24.0, "highest_NQR_line_MHz": 12.0}}}, "structure": {"cell": {"a": 9.177, "b": 6.549, "c": 6.229}, "sites": [["Ag", "4b", 0.2464, 0.2007, 0], ["Sn", "2a", 0, 0.7357, 0.0324], ["Ge", "2a", 0, 0.3385, 0.4964], ["S", "2a", 0, 0.347, 0.1324], ["S", "2a", 0, 0.663, 0.6123], ["S", "4b", 0.2037, 0.1863, 0.5945]], "relaxed_in": "r²SCAN", "starting_structure": "a calculated one from the Alexandria database"}, "ground_state": {"method": "r²SCAN", "program": "dft", "energy_above_hull_meV_per_atom": 11, "magnetic_order": "none"}, "notes_on_the_results": {"notes": ["By Löwdin's projections, S1's p orbital along the axis of Vzz holds 1.35 electrons, and the two across it 1.66 each on average; S2's p orbital along the axis of Vzz holds 1.33 electrons, and the two across it 1.68 each on average; S3's p orbital along the axis of Vzz holds 1.29 electrons, and the two across it 1.73 each on average. These counts move charge from anions to cations, so they compare only between sites with like neighbours, and to about 0.03 electron. In our tests such counts followed large changes of a gradient, but not always those of about 10%.", "Where the asymmetry is near 1, Vzz's sign and axis say little."]}, "run_times": {"this_property": ["r²SCAN single point with electric field gradients (16 atoms, 96 k-points): 28 s on 4 vCPUs (AMD EPYC).", "r²SCAN single point (16 atoms, 96 k-points): 40 s on 4 vCPUs (AMD EPYC).", "Together these used 4.5 vCPU-minutes."]}}